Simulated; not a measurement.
{"formula": "Ta4Nb2W5", "space_group": "P-1", "property": "electric field gradients and quadrupole couplings", "method": {"name": "r²SCAN", "program": "dft", "known_error": "In our tests on 74 crystals, 83 quadrupole couplings of various elements lay typically 10% from the measured ones, and within 25% four times in five, though small ones can be far off."}, "notes": ["The gradients are for atoms at rest. Vzz is the tensor's principal value of largest size. A coupling is the size of eQVzz/h, for the isotope's tabulated quadrupole moment Q (Stone, IAEA, INDC(NDS)-0833, 2021). A site's number counts its element's sites in the structure's order.", "Spin–orbit coupling is left out, which can move the gradients at and beside Ta and W. In our tests it moved some heavy elements' by next to nothing, and Bi's in Bi₂Se₃ by over half.", "We haven't compared a gradient at W1, W2 and W3 with measurement, so the known error doesn't cover it."], "caution": "Some of these results are doubtful; see the notes after them.", "values": {"sites": {"Ta1": {"Vzz_1e21_V_per_m2": 3.45, "asymmetry": 0.26, "isotope": "181Ta", "quadrupole_coupling_size_MHz": 264, "highest_NQR_line_MHz": 56.2}, "Ta2": {"Vzz_1e21_V_per_m2": 8.07, "asymmetry": 0.97, "isotope": "181Ta", "quadrupole_coupling_size_MHz": 618, "highest_NQR_line_MHz": 119}, "Nb": {"Vzz_1e21_V_per_m2": -2.77, "asymmetry": 0.88, "Vzz_axis": "towards a neighbouring W", "isotope": "93Nb", "quadrupole_coupling_size_MHz": 21.4, "highest_NQR_line_MHz": 3.33}, "W1": {"Vzz_1e21_V_per_m2": -7.18, "asymmetry": 0.43}, "W2": {"Vzz_1e21_V_per_m2": 5.11, "asymmetry": 0.65}, "W3": {"Vzz_1e21_V_per_m2": 4.53, "asymmetry": 0.84}}}, "structure": {"cell": {"a": 2.82, "b": 7.023, "c": 9.526, "alpha": 92.21, "beta": 95.35, "gamma": 97.87}, "sites": [["Ta", "2i", 0.1777, 0.6411, 0.9068], ["Ta", "2i", 0.3639, 0.2701, 0.8168], ["Nb", "2i", 0.0952, 0.8173, 0.4551], ["W", "1a", 0, 0, 0], ["W", "2i", 0.2763, 0.4529, 0.3653], ["W", "2i", 0.4485, 0.0937, 0.272]], "relaxed_in": "r²SCAN", "starting_structure": "a calculated one from the Alexandria database"}, "ground_state": {"method": "r²SCAN", "program": "dft", "energy_above_hull_meV_per_atom": 46, "magnetic_order": "none"}, "notes_on_the_results": {"notes": ["By Löwdin's projections, Nb's d orbitals hold 4.40 electrons, and dxy + dx²−y² − (dxz + dyz)/2 − dz² is +0.01, with z along the axis of Vzz. These counts move charge from anions to cations, so they compare only between sites with like neighbours, and to about 0.03 electron. A positive imbalance makes Vzz more positive, but uneven p orbitals, which aren't counted, often outweigh it.", "At Ta1, Ta2, W1, W2 and W3, a coarser mesh of k-points may change the gradient by up to a quarter, or by 0.04 × 10²¹ V/m² where it is small.", "Where the asymmetry is near 1, Vzz's sign and axis say little."]}, "run_times": {"this_property": ["r²SCAN single point with electric field gradients, 2 runs (11 atoms): 21 s (540 k-points) and 35 s (1,056 k-points) on 16 vCPUs (AMD EPYC).", "r²SCAN single point (11 atoms, 510 k-points): 29 s on 16 vCPUs (AMD EPYC).", "Together these used 23 vCPU-minutes."]}}